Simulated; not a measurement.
{"material": "amorphous SiO₂/largely crystalline HfO₂ with an oxide layer of 75% Ta and 25% Gd", "family": "dipole layers between amorphous silica and largely crystalline hafnia", "design": {"dopant": "Gd", "codopant": "Ta", "share": 75}, "added_cations_1e14_per_cm2": {"Gd": 1.81, "Ta": 5.44}, "method": "Learned potentials made this structure. NEP89 quenched the two films, and PET-MAD relaxed them, and then, with every mass set to 25 u, melted the middle of the stack at 5000 K, held it at 3200 K for 4.5 ps, cooled it to 1400 K in 9 ps and then to 100 K, and relaxed it. r²SCAN in VASP at 420 eV (PAW, Γ point, dipole correction) then relaxed it for up to 12 steps, towards 0.12 eV/Å. Atoms tagged 0 stayed where the potentials put them, and those tagged 2 moved as one body. A threshold shift is the vacuum step of a blank, which is the same stack with a layer of HfO₂, less this stack's. The learned potential is poor for open 4f shells, so it melted Y in place of Gd, and only the DFT relaxation tells the two apart. There Gd is trivalent, with its 4f electrons held in the core, so their levels are left out of the gap. Our DFT code has no PAW file of Eu, Gd or Yb with 4f in the core, so VASP calculated these cells. The undoped ones are our DFT code's.", "check_against_measurements": "This method missed its check: for six elements, differences between mean shifts were 0.32 V off, where 0.25 was allowed and predicting no change gives 0.44. That supports a large change's direction, and not its size. The other quantities are unchecked. Measured with Gd alone, in other stacks: about −0.35 V from a cap of unknown dose, though +0.11 V without the gate's silicon overlayer (Caraveo-Frescas et al., Applied Physics Letters, 2012).", "limits": "There is no silicon channel, gate metal or fixed charge, and the layer was put at the interface by hand. The potentials have no explicit long-range electrostatics. PET-MAD's energies favour large dipoles more than r²SCAN's do, so it probably exaggerates differences between layers. The slab's free faces can set its gap. The melt's height is fixed by an assumed volume for each oxide, which the added thickness mostly repeats.", "note": "This is one small glass. Its step scatters from glass to glass by 0.6 to 1.2 V, depending on the layer, so only the mean of many is a prediction. A state's shares are of its weight inside VASP's PAW spheres, and another division would give other shares.", "zero_of_the_shifts": "The blank only adds HfO₂ to HfO₂, which should shift nothing, yet its vacuum step lies 0.26 ± 0.05 V from that of the stack with no layer, for an unknown cause. So the zero of these shifts is unsure by about that much, and those from the blank were mostly more negative than the measured ones. This layer's mean shift is negative from the blank and positive from the stack with no layer, so the calculation doesn't show which way it moves a threshold.", "threshold_shift_of_all_cells_V": {"mean": -0.2, "standard_error": 0.069, "cells": 125, "mean_from_the_stack_with_no_layer": 0.067}, "r2SCAN": {"vacuum_step_hafnia_less_silica_eV": -0.343, "slab_gap_eV": 3.602, "highest_filled_state_shares": {"Si": 0.0, "O": 0.94, "Hf": 0.06, "Ta": 0.0, "Gd": 0.0}, "lowest_empty_state_shares": {"Si": 0.01, "O": 0.17, "Hf": 0.16, "Ta": 0.62, "Gd": 0.04}, "threshold_shift_V": -0.897, "largest_force_left_eV_per_angstrom": 0.112, "dopants": {"Gd": {"effective_coordination_number": 5.59, "oxygen_bond_angstrom": 2.304, "share_of_its_oxygens_on_Si": 0.09, "share_of_its_oxygens_on_Hf": 0.45}, "Ta": {"effective_coordination_number": 4.83, "oxygen_bond_angstrom": 1.935, "share_of_its_oxygens_on_Si": 0.25, "share_of_its_oxygens_on_Hf": 0.57}}, "Si_O_Si_bridges": 44, "oxygens_on_one_Si": 8, "O_O_bonds": 0}, "structure_from_the_learned_potentials": {"cell_angstrom": [10.5, 10.5, 30.0], "elements": "Si Si O O O O Si Si O Si Si Si O O Si O O O O O Si Si Si O Si Si O O Si Si O Si O O O O O Si Si O O O O O O O O O O O Si O Si O O O Si O O O Si O O O O O O O O Si Si O O O O O Hf Hf Hf O O O Hf O O O O O Hf O Hf O Hf O O O O Hf O O Hf O Hf Hf Hf O O Hf Hf O Hf O O O O O Hf O O O O O Hf Hf Hf O Hf O Hf O O O O O O Hf O O O O O Hf O Hf O Ta O O Gd Ta Gd O O O Ta O O O O O O Ta Ta O O O O O Ta O", "tags": "11101110100010000010101010011111000100001110011001001010010111100110010111211111121212222121212112221222111211222212111221212112221111222222112111111111111111111111111111", "positions_angstrom": [[2.962, 9.973, 13.033], [7.943, 1.167, 9.339], [1.964, 5.726, 9.795], [2.651, 1.291, 7.424], [1.898, 9.737, 14.224], [8.176, 1.617, 13.347], [4.876, 7.698, 12.238], [8.625, 1.405, 6.314], [8.773, 7.302, 12.867], [2.862, 2.906, 7.354], [1.826, 6.92, 8.707], [10.411, 3.842, 6.264], [4.786, 6.102, 12.537], [6.499, 3.457, 7.587], [7.624, 4.631, 7.632], [4.256, 3.054, 6.433], [7.015, 5.874, 6.808], [8.949, 10.359, 5.892], [6.324, 8.341, 12.522], [7.37, 8.236, 5.766], [9.044, 0.84, 12.152], [3.783, 0.12, 7.461], [2.45, 4.217, 10.111], [3.461, 9.398, 6.43], [7.916, 8.346, 12.039], [7.291, 8.768, 8.972], [8.755, 1.414, 7.957], [9.842, 0.542, 15.06], [10.495, 3.238, 11.618], [7.56, 3.906, 10.442], [10.455, 1.73, 12.287], [4.896, 4.498, 12.177], [2.096, 7.242, 5.561], [6.136, 8.044, 8.082], [7.091, 1.838, 5.828], [3.066, 3.017, 17.317], [9.135, 4.276, 7.177], [0.604, 6.722, 6.048], [6.324, 7.329, 6.618], [3.176, 3.6, 8.812], [4.544, 1.452, 15.52], [8.671, 9.787, 12.395], [7.103, 2.448, 9.868], [7.843, 4.937, 9.195], [9.776, 2.42, 5.682], [7.714, 8.136, 10.409], [1.786, 8.3, 9.576], [1.421, 3.504, 6.847], [3.222, 7.095, 7.884], [9.002, 3.736, 11.206], [3.409, 7.758, 6.406], [8.639, 8.682, 8.013], [8.974, 1.858, 14.754], [4.869, 7.239, 5.897], [4.27, 8.09, 10.767], [10.0, 7.893, 5.783], [8.78, 8.806, 6.364], [2.578, 9.913, 11.452], [7.026, 10.352, 9.22], [6.324, 4.35, 11.404], [3.975, 2.168, 14.163], [4.807, 3.399, 13.425], [1.126, 3.321, 10.457], [5.224, 0.85, 7.237], [3.758, 9.966, 8.922], [0.582, 4.325, 12.71], [3.568, 4.177, 11.287], [0.204, 5.249, 5.428], [0.657, 6.54, 7.665], [3.111, 9.085, 10.139], [5.748, 2.313, 6.715], [8.976, 0.946, 10.542], [5.494, 8.994, 18.522], [8.956, 2.538, 20.769], [7.892, 2.574, 24.567], [0.783, 7.824, 18.932], [7.484, 2.465, 19.366], [7.562, 5.86, 19.081], [2.718, 7.547, 15.079], [6.364, 4.142, 18.935], [2.478, 6.918, 16.967], [2.642, 6.078, 24.561], [2.025, 9.526, 19.236], [10.334, 2.577, 24.51], [8.925, 4.001, 18.69], [7.894, 6.072, 24.562], [2.636, 9.578, 24.564], [10.288, 7.829, 22.553], [9.039, 7.826, 24.14], [8.866, 9.428, 20.408], [6.452, 9.574, 23.04], [1.14, 4.379, 18.918], [9.04, 0.823, 24.142], [3.367, 7.719, 19.318], [7.565, 4.32, 22.75], [3.96, 9.084, 16.312], [3.537, 9.816, 20.686], [3.786, 0.825, 24.14], [5.038, 0.824, 22.555], [7.567, 0.821, 22.754], [1.971, 6.193, 18.91], [5.039, 7.823, 22.553], [3.786, 7.827, 24.137], [3.788, 4.326, 24.142], [9.866, 0.654, 20.484], [1.03, 2.573, 20.801], [9.118, 8.628, 16.155], [1.202, 6.079, 23.034], [9.911, 7.723, 20.433], [6.233, 6.635, 20.418], [6.452, 6.073, 23.039], [7.566, 7.825, 22.752], [5.038, 4.324, 22.557], [10.29, 0.825, 22.554], [8.507, 0.864, 18.8], [10.335, 6.078, 24.507], [5.016, 8.259, 20.509], [3.709, 2.726, 19.812], [6.28, 2.212, 20.911], [2.316, 7.829, 22.746], [2.317, 0.828, 22.748], [8.161, 5.314, 16.687], [6.451, 2.571, 23.04], [4.742, 0.941, 20.358], [1.2, 9.578, 23.035], [0.308, 2.617, 17.334], [1.821, 2.36, 18.778], [10.33, 9.578, 24.509], [1.203, 2.577, 23.037], [2.641, 2.578, 24.566], [2.498, 2.814, 14.489], [7.146, 5.651, 14.364], [8.649, 7.484, 18.747], [2.382, 5.697, 14.304], [5.077, 9.574, 24.507], [9.039, 4.322, 24.137], [5.083, 2.574, 24.514], [5.085, 6.078, 24.513], [7.888, 9.574, 24.572], [2.317, 4.327, 22.75], [3.361, 0.458, 18.431], [10.233, 4.203, 20.473], [10.289, 4.323, 22.552], [4.476, 7.478, 17.517], [6.322, 6.679, 17.512], [0.238, 9.447, 15.592], [3.822, 8.494, 13.298], [0.869, 9.486, 20.93], [7.823, 9.383, 18.125], [9.496, 3.747, 16.746], [9.107, 6.719, 14.912], [6.552, 10.279, 16.528], [0.182, 5.1, 15.857], [3.774, 0.873, 13.178], [6.239, 5.482, 15.914], [10.033, 3.108, 14.729], [1.262, 9.609, 17.045], [4.684, 6.619, 15.578], [3.937, 5.402, 18.516], [5.656, 1.549, 18.429], [0.785, 0.648, 19.064], [4.557, 3.64, 18.251], [4.862, 0.232, 16.949], [0.685, 7.676, 14.872], [8.185, 2.453, 16.08], [6.151, 9.809, 20.901], [5.448, 3.885, 16.453], [8.944, 5.833, 20.625], [1.273, 4.231, 14.442], [1.048, 6.061, 20.84]]}, "structure_after_r2SCAN": {"cell_angstrom": [10.5, 10.5, 30.0], "elements": "Si Si O O O O Si Si O Si Si Si O O Si O O O O O Si Si Si O Si Si O O Si Si O Si O O O O O Si Si O O O O O O O O O O O Si O Si O O O Si O O O Si O O O O O O O O Si Si O O O O O Hf Hf Hf O O O Hf O O O O O Hf O Hf O Hf O O O O Hf O O Hf O Hf Hf Hf O O Hf Hf O Hf O O O O O Hf O O O O O Hf Hf Hf O Hf O Hf O O O O O O Hf O O O O O Hf O Hf O Ta O O Gd Ta Gd O O O Ta O O O O O O Ta Ta O O O O O Ta O", "tags": "11101110100010000010101010011111000100001110011001001010010111100110010111211111121212222121212112221222111211222212111221212112221111222222112111111111111111111111111111", "positions_angstrom": [[3.01, 10.082, 12.942], [7.948, 1.166, 9.34], [1.957, 5.73, 9.786], [2.651, 1.291, 7.424], [1.93, 9.869, 14.11], [8.139, 1.717, 13.224], [4.908, 7.765, 12.197], [8.625, 1.405, 6.314], [8.868, 7.339, 12.758], [2.862, 2.906, 7.354], [1.826, 6.92, 8.707], [10.411, 3.842, 6.264], [4.774, 6.174, 12.462], [6.499, 3.457, 7.587], [7.624, 4.631, 7.632], [4.256, 3.054, 6.433], [7.015, 5.874, 6.808], [8.949, 10.359, 5.892], [6.368, 8.371, 12.502], [7.37, 8.236, 5.766], [9.062, 0.885, 12.115], [3.783, 0.12, 7.461], [2.445, 4.225, 10.101], [3.461, 9.398, 6.43], [7.954, 8.384, 12.006], [7.291, 8.768, 8.972], [8.755, 1.414, 7.957], [9.914, 0.773, 14.861], [10.51, 3.285, 11.574], [7.561, 3.915, 10.442], [10.468, 1.784, 12.254], [4.898, 4.571, 12.13], [2.096, 7.242, 5.561], [6.136, 8.044, 8.082], [7.091, 1.838, 5.828], [2.997, 3.343, 17.129], [9.135, 4.276, 7.177], [0.604, 6.722, 6.048], [6.324, 7.329, 6.618], [3.176, 3.6, 8.812], [4.457, 1.6, 15.43], [8.671, 9.839, 12.376], [7.112, 2.447, 9.874], [7.843, 4.937, 9.195], [9.776, 2.42, 5.682], [7.724, 8.142, 10.392], [1.784, 8.302, 9.569], [1.421, 3.504, 6.847], [3.222, 7.095, 7.884], [9.006, 3.76, 11.187], [3.409, 7.758, 6.406], [8.639, 8.682, 8.013], [8.944, 2.034, 14.614], [4.869, 7.239, 5.897], [4.298, 8.139, 10.726], [10.0, 7.893, 5.783], [8.78, 8.806, 6.364], [2.574, 9.979, 11.385], [7.026, 10.352, 9.22], [6.324, 4.392, 11.369], [3.941, 2.279, 14.054], [4.818, 3.503, 13.386], [1.128, 3.309, 10.398], [5.224, 0.85, 7.237], [3.758, 9.966, 8.922], [0.625, 4.432, 12.578], [3.569, 4.211, 11.261], [0.204, 5.249, 5.428], [0.657, 6.54, 7.665], [3.106, 9.098, 10.121], [5.748, 2.313, 6.715], [9.022, 0.949, 10.5], [5.425, 9.252, 18.311], [8.926, 2.799, 20.59], [7.863, 2.84, 24.353], [0.799, 8.05, 18.762], [7.46, 2.722, 19.199], [7.551, 6.113, 18.874], [2.7, 7.687, 14.955], [6.354, 4.404, 18.748], [2.451, 7.112, 16.826], [2.613, 6.344, 24.346], [2.005, 9.768, 19.054], [10.304, 2.842, 24.296], [8.914, 4.243, 18.527], [7.865, 6.338, 24.348], [2.606, 9.843, 24.35], [10.258, 8.095, 22.339], [9.009, 8.091, 23.925], [8.87, 9.666, 20.188], [6.422, 9.839, 22.825], [1.101, 4.622, 18.732], [9.01, 1.088, 23.928], [3.355, 7.945, 19.143], [7.536, 4.586, 22.536], [3.945, 9.226, 16.133], [3.52, 10.068, 20.488], [3.756, 1.091, 23.926], [5.009, 1.09, 22.341], [7.538, 1.087, 22.539], [1.97, 6.418, 18.742], [5.009, 8.089, 22.339], [3.757, 8.092, 23.922], [3.759, 4.592, 23.927], [9.844, 0.914, 20.288], [0.988, 2.838, 20.6], [9.121, 8.884, 16.007], [1.173, 6.344, 22.819], [9.902, 7.96, 20.23], [6.206, 6.946, 20.13], [6.423, 6.338, 22.824], [7.537, 8.091, 22.537], [5.009, 4.59, 22.342], [10.26, 1.091, 22.34], [8.505, 1.137, 18.639], [10.306, 6.343, 24.293], [4.969, 8.53, 20.326], [3.675, 2.953, 19.615], [6.241, 2.486, 20.719], [2.287, 8.095, 22.531], [2.288, 1.094, 22.534], [8.12, 5.475, 16.523], [6.422, 2.837, 22.826], [4.732, 1.194, 20.183], [1.17, 9.844, 22.82], [0.307, 2.796, 17.149], [1.801, 2.616, 18.609], [10.301, 9.844, 24.295], [1.173, 2.843, 22.822], [2.612, 2.843, 24.351], [2.445, 2.903, 14.305], [7.085, 5.84, 14.192], [8.685, 7.692, 18.525], [2.351, 5.84, 14.171], [5.048, 9.839, 24.293], [9.01, 4.588, 23.923], [5.054, 2.839, 24.299], [5.055, 6.343, 24.299], [7.858, 9.84, 24.358], [2.288, 4.593, 22.536], [3.339, 0.7, 18.241], [10.192, 4.465, 20.285], [10.259, 4.589, 22.337], [4.466, 7.659, 17.369], [6.344, 6.954, 17.276], [0.262, 9.662, 15.45], [3.867, 8.614, 13.221], [0.846, 9.737, 20.731], [7.8, 9.628, 17.979], [9.468, 3.913, 16.6], [9.114, 6.896, 14.856], [6.555, 10.498, 16.318], [0.179, 5.262, 15.75], [3.817, 0.984, 13.05], [6.205, 5.659, 15.749], [9.915, 3.361, 14.553], [1.27, 9.84, 16.916], [4.616, 6.76, 15.447], [3.943, 5.636, 18.343], [5.65, 1.775, 18.271], [0.792, 0.901, 18.904], [4.542, 3.847, 18.057], [4.851, 0.356, 16.821], [0.684, 7.86, 14.781], [8.17, 2.579, 15.958], [6.128, 10.07, 20.676], [5.441, 4.035, 16.277], [8.898, 6.084, 20.427], [1.265, 4.364, 14.335], [1.002, 6.307, 20.648]]}, "run_times": ["melt and quench of 2 cells with the learned potential PET-MAD, 64 runs (170 atoms): 2,797 to 6,468 s each on 4 vCPUs (AMD EPYC, Intel Xeon).", "r²SCAN relaxation in VASP, 127 runs (170 atoms): 1,144 to 11,300 s each on 16 vCPUs (AMD EPYC, Intel Xeon).", "HSE06 single point in VASP, 4 runs (170 atoms): 1,618 to 2,633 s each on 16 vCPUs (AMD EPYC)."]}